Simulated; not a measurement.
{"formula": "La6NiAg", "space_group": "I4/mmm", "property": "electric field gradients and quadrupole couplings", "method": {"name": "r²SCAN", "program": "our DFT code", "known_error": "In our tests on 74 crystals, none a known magnet or with a U, 83 quadrupole couplings lay typically 10% from the measured ones, but small ones can be far off, and in four salts with nearly degenerate d orbitals Fe's Mössbauer splittings were mostly 1.6 to 3 times too large."}, "notes": ["The gradients are for atoms at rest. Vzz is the tensor's principal value of largest size. A coupling is the size of eQVzz/h, for the isotope's tabulated quadrupole moment Q (Stone, IAEA, INDC(NDS)-0833, 2021). A site's number counts its element's sites in the structure's order.", "The gradient at Ni is less sure than the known error says. In our repeats of gradients over 0.3 × 10²¹ V/m² that passed our other checks, our DFT code's and VASP's sizes differed by over a quarter at 17 of 48 sites of Ni and 12 of 44 of Ir, against 4% of all others.", "The gradients are those of the magnetic state, whose order, uneven filling of the orbitals or slight distortion can give a site a gradient or an asymmetry that the structure's symmetry forbids. Where it makes a site's atoms differ, the largest is given. An NQR line leaves out the hyperfine field of that order, which would split it.", "The remaining notes are on the crystal's structure and ground state.", "r²SCAN can give a metal moments that are too large, or that the real one lacks, and can choose the wrong order."], "caution": "Some of these results are doubtful; see the notes after them.", "structure": {"cell": {"a": 5.324, "c": 17.857}, "sites": [["La", "4e", 0, 0, 0.2504], ["La", "8g", 0, 0.5, 0.0994], ["Ni", "2a", 0, 0, 0], ["Ag", "2b", 0, 0, 0.5]], "relaxed_in": "r²SCAN", "starting_structure": "a calculated one from the Alexandria database"}, "values": {"sites": {"La1": {"Vzz_1e21_V_per_m2": 2.63, "asymmetry": 0.0, "Vzz_axis": "along c", "isotope": "139La", "quadrupole_coupling_size_MHz": 13.1, "highest_NQR_line_MHz": 2.81}, "La2": {"Vzz_1e21_V_per_m2": 3.87, "asymmetry": 0.11, "Vzz_axis": "along c (towards a neighbouring La)", "isotope": "139La", "quadrupole_coupling_size_MHz": 19.3, "highest_NQR_line_MHz": 4.13}, "Ni": {"Vzz_1e21_V_per_m2": -1.49, "asymmetry": 0.0, "isotope": "61Ni", "quadrupole_coupling_size_MHz": 5.84, "highest_NQR_line_MHz": 2.92}, "Ag": {"Vzz_1e21_V_per_m2": -4.9, "asymmetry": 0.0}}}, "ground_state": {"method": "r²SCAN", "program": "our DFT code", "energy_above_hull_meV_per_atom": 60, "magnetic_order": "antiferromagnetic"}, "notes_on_the_results": {"notes": ["At Ni and Ag, a coarser mesh of k-points may change the gradient by up to a quarter, or by 0.04 × 10²¹ V/m² where it is small.", "The remaining notes are on the crystal's structure and ground state.", "The crystal's relaxation began in space group C2/m with 8 atoms in the primitive cell, and ended within 0.03 Å of the higher symmetry of space group I4/mmm."]}, "run_times": {"this_property": ["Our DFT code, r²SCAN single point with electric field gradients, 2 runs (16 atoms, spin-polarised): 67 s (196 k-points) and 2.3 min (392 k-points) on 16 vCPUs."]}}